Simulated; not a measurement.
{"material": "amorphous Co₇₅B₂₅", "nominal_atomic_percent": {"B": 25.0, "Co": 75.0}, "how_its_cells_were_made": "The learned potential PET-OMat-S 1.0 cooled 4 melts of about 100 atoms (starting temperature 2400 to 2700 K) at 67 to 73 K/ps, with its pressure corrected to DFT's, to 45% of their starting temperature, and then to 300 K in a few ps. VASP, in r²SCAN at one k-point, with collinear spin from a ferromagnetic start, then relaxed each glass's atoms and volume at 0 K. So fast a quench leaves more disorder than a real glass has, and the composition may really crystallise or unmix.", "cell": "Number 3 of 4. One cell's values scatter about the glass's.", "atoms_in_the_cell": {"B": 25, "Co": 75}, "structure": {"method": "A learned potential's quench, relaxed in r²SCAN by VASP.", "cubic_cell_side_angstrom": 9.826, "positions_angstrom": {"B": [[8.18, 5.28, 6.54], [1.43, 1.6, 5.04], [7.0, 5.08, 9.35], [5.71, 6.58, 2.09], [0.88, 4.95, 4.1], [8.6, 4.82, 2.07], [5.5, 1.67, 5.59], [9.83, 8.95, 7.21], [8.4, 1.54, 4.42], [0.3, 8.89, 3.39], [0.62, 3.29, 0.38], [3.44, 9.16, 6.02], [9.17, 3.75, 6.69], [3.53, 9.16, 3.05], [6.62, 4.54, 4.4], [5.61, 3.64, 3.05], [3.91, 8.62, 0.01], [7.6, 8.3, 5.45], [7.92, 1.99, 9.45], [7.4, 7.94, 9.45], [1.15, 0.32, 1.04], [4.95, 6.93, 7.99], [3.12, 2.07, 7.8], [2.51, 6.61, 1.51], [3.6, 5.19, 5.07]], "Co": [[2.49, 5.83, 3.37], [2.07, 9.57, 4.49], [3.52, 8.49, 7.89], [9.5, 0.36, 8.81], [1.55, 4.36, 8.63], [5.49, 7.98, 6.28], [8.38, 3.8, 0.43], [5.05, 5.6, 3.7], [3.46, 3.76, 2.85], [1.66, 8.06, 6.31], [9.13, 7.12, 6.38], [7.36, 5.95, 2.98], [2.25, 3.6, 4.74], [5.51, 5.13, 6.28], [1.32, 2.74, 6.84], [6.01, 1.76, 3.62], [3.23, 4.12, 6.93], [5.43, 0.12, 2.03], [7.33, 3.92, 7.77], [7.05, 6.55, 7.86], [3.29, 1.5, 3.39], [0.42, 1.11, 3.26], [4.76, 3.43, 4.89], [8.82, 5.09, 4.63], [3.25, 6.53, 9.38], [9.24, 7.75, 8.76], [2.03, 2.29, 1.6], [0.83, 7.15, 4.45], [4.37, 1.02, 9.16], [5.73, 8.78, 8.79], [3.43, 6.42, 6.71], [6.96, 1.99, 1.51], [9.05, 1.38, 6.57], [5.76, 6.7, 0.1], [5.04, 0.33, 7.0], [8.23, 6.3, 0.64], [4.69, 9.81, 4.57], [4.17, 5.26, 1.28], [3.56, 3.38, 9.47], [1.7, 8.79, 9.38], [4.16, 7.73, 1.79], [9.41, 1.62, 1.04], [3.57, 7.59, 4.52], [0.12, 6.18, 2.5], [7.81, 3.31, 3.17], [3.16, 0.22, 1.23], [4.64, 2.36, 1.5], [9.24, 5.33, 8.34], [0.95, 5.14, 6.21], [7.92, 0.27, 2.91], [3.33, 1.62, 5.82], [0.33, 3.64, 2.54], [7.04, 0.35, 5.34], [1.62, 0.4, 7.05], [6.04, 8.08, 3.79], [9.44, 9.4, 5.21], [5.07, 4.92, 8.56], [8.45, 7.85, 3.62], [6.33, 4.56, 1.41], [7.72, 9.0, 7.39], [5.09, 2.77, 7.28], [9.74, 2.96, 4.86], [9.4, 8.76, 1.29], [7.02, 1.39, 7.77], [1.72, 1.59, 9.21], [1.78, 8.3, 2.26], [6.98, 8.12, 1.66], [7.25, 2.95, 5.58], [6.0, 2.87, 9.45], [1.39, 6.66, 7.98], [9.49, 2.76, 8.49], [1.92, 4.68, 1.11], [7.02, 6.44, 5.27], [0.82, 6.66, 0.38], [7.42, 0.13, 0.22]]}}, "density": {"method": "The volume that VASP's r²SCAN gave after the learned potential's quench.", "known_error": "Against 31 measured amorphous metals it was 3% high on average, and its root-mean-square error in a change was 9%.", "g_per_cm3": 8.21}}